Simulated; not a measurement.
{"subject": "Segregation of Nb to the coincidence interface of Cu(111) with Si-terminated 3C-SiC(111)", "series": ["Guests at the coincidence interface of Cu(111) with Si-terminated 3C-SiC(111), in which the guest changes", "Nb at the interfaces of Cu (fcc), in which the other material or the faces that meet changes"], "method": "Plane-wave PAW r²SCAN, at a cutoff of 450 eV, with no spin–orbit coupling, zero-point energy or entropy. The periodic cell has 163 sites and one guest for every 0.72 nm² of the interface, 9.1 Å from its images. Its size is fixed, and its second interface, whose atoms are held, is 14.4 Å away across the Cu. The learned potential PET-MAD proposed forms at the interface from 25 starts. r²SCAN relaxed 7 of those forms, mostly the likeliest to be lowest. The perfect crystal, in a cell of 108 sites, was searched likewise. The starts had the guest both on sites and in holes, and an atom that it replaces goes to the perfect crystal. A guest beside a vacancy wasn't tried, and a large one may lie lower there. Nor was it tried on the sites of the SiC or inside that, where it may lie lower. Relaxations ran to 0.015 eV/Å, looser than the program's default, on 6 k-points with a Gaussian smearing of 0.25 eV. Each energy is a single point on 34 k-points, at a smearing of 0.15 eV, with a search for lower electronic states, extrapolated to no smearing. In those the program solves a few k-points and interpolates to the rest, which isn't its default, and the search's trials take a coarser mesh. The other cells' meshes are about as dense. The other methods are such single points on r²SCAN's lowest structures, scaled to their own volume of Cu: PBEsol (390 eV, lengths × 0.9964) and RPBE (390 eV, lengths × 1.0269). Neighbours are an element's atoms up to 1.25 times as far as its nearest. A segregation energy is a form's energy less that of the guest's lowest form in the perfect crystal, so a negative one means that the interface binds it. Whether the guest would dissolve or precipitate isn't tested.", "known_errors": "In our tests on 6 cases at interfaces, twice the area moved the lowest segregation energy by 0.04 eV on average (8% of the mean size, and at most 0.11 eV), and the change in the work of separation by 0.07 eV on average (8% of the mean size, and at most 0.18 eV). Harder searches on other potentials found a form over 0.05 eV lower, in the bulk or at the interface, in none of 20 random cases, and on the faces in 4 of 20. None of those tests had a compound wire or SiO2. ", "lab_check": "Too few measurements could be compared to pass or fail our segregation energies at interfaces. Against the only one, a loosely measured enthalpy at Al's interface with Al₂O₃, r²SCAN bound the guest too weakly, by 57% of the measured size.", "clean_interface": {"method": "r²SCAN", "surface_cells_of_wire_and_partner": [13, 9], "angle_between_their_shortest_lattice_vectors_deg": 13.9, "wire_strain_percent": 0, "partner_principal_strains_percent": [-1.4, -1.4], "wire_thickness_A": 14.4, "partner_thickness_A": 10.3, "wire_atoms_in_a_full_layer": 13, "wire_atoms_added_at_the_interface": 0, "wires_outer_layers": [{"atoms": 13, "spacing_from_the_partners_first_layer_A": 2.2}], "pairs_across_the_interface": {"Cu-C": {"shortest_A": 2.81}, "Cu-Si": {"shortest_A": 2.33, "within_2.92_A": {"pairs_per_nm2": 26.4, "mean_A": 2.55}}}, "work_of_separation_J_m2": 3.3, "work_of_parting_one_layer_within_the_wire_J_m2": 2.95, "found_by": "learned potentials' searches over translations and the number of the wire's atoms, with the lowest forms relaxed in r²SCAN. The orientation and termination were chosen, and the interface was kept sharp."}, "in_the_perfect_crystal": [{"form": "in place of Cu", "r²SCAN": {"site_without_the_guest": {"neighbours": "12 Cu at a mean 2.53 Å", "Voronoi_volume_A3": 11.4}, "guest_to_neighbours_A": {"Cu": [2.59, 2.59, 2.59, 2.59, 2.6, 2.6, 2.6, 2.6, 2.6, 2.6, 2.6, 2.6]}, "guest_Voronoi_volume_A3": 12.4, "largest_move_of_the_host_A": 0.07, "guest_Bader_charge_e": 1.1}}], "at_the_interface": [{"form": "in place of Cu, 1.0 Å from the plane", "such_places_per_nm2": 4.17, "r²SCAN": {"site_without_the_guest": {"neighbours": "9 Cu at a mean 2.56 Å, 3 Si at a mean 2.78 Å and 1 C at a mean 2.81 Å", "Voronoi_volume_A3": 12.4}, "guest_off_that_site_A": 0.34, "guest_to_neighbours_A": {"C": [2.53], "Cu": [2.57, 2.57, 2.6, 2.63, 2.63, 2.67, 2.71, 2.71, 2.76], "Si": [2.66, 2.68, 2.76]}, "guest_Voronoi_volume_A3": 13.0, "largest_move_of_the_host_A": 0.32, "guest_Bader_charge_e": 1.1, "segregation_energy_eV": -1.22}}, {"form": "in place of Cu, 0.9 Å from the plane", "such_places_per_nm2": 4.17, "r²SCAN": {"site_without_the_guest": {"neighbours": "1 Si at a mean 2.38 Å, 9 Cu at a mean 2.53 Å and 3 C at a mean 3.47 Å", "Voronoi_volume_A3": 12.3}, "guest_off_that_site_A": 0.66, "guest_to_neighbours_A": {"Cu": [2.51, 2.55, 2.63, 2.63, 2.64, 2.66, 2.72, 2.76, 2.76], "C": [2.55], "Si": [2.58, 2.75, 2.83]}, "guest_Voronoi_volume_A3": 13.1, "largest_move_of_the_host_A": 0.61, "guest_Bader_charge_e": 1.09, "segregation_energy_eV": -0.9}}, {"form": "in place of Cu, 0.9 Å from the plane (the roomiest site)", "such_places_per_nm2": 4.17, "r²SCAN": {"site_without_the_guest": {"neighbours": "9 Cu at a mean 2.54 Å, 3 Si at a mean 2.83 Å and 3 C at a mean 3.37 Å", "Voronoi_volume_A3": 12.4}, "guest_off_that_site_A": 0.72, "guest_to_neighbours_A": {"Cu": [2.52, 2.58, 2.58, 2.59, 2.67, 2.68, 2.7, 2.73, 2.81], "C": [2.58], "Si": [2.59, 2.66, 2.97]}, "guest_Voronoi_volume_A3": 13.2, "largest_move_of_the_host_A": 0.69, "guest_Bader_charge_e": 1.09, "segregation_energy_eV": -0.64}}, {"form": "in place of Cu, 3.2 Å from the plane", "such_places_per_nm2": 1.39, "r²SCAN": {"site_without_the_guest": {"neighbours": "12 Cu at a mean 2.53 Å", "Voronoi_volume_A3": 11.5}, "guest_to_neighbours_A": {"Cu": [2.58, 2.59, 2.59, 2.59, 2.59, 2.6, 2.6, 2.6, 2.6, 2.62, 2.62, 2.62]}, "guest_Voronoi_volume_A3": 12.4, "largest_move_of_the_host_A": 0.08, "guest_Bader_charge_e": 1.09, "segregation_energy_eV": -0.24}}, {"form": "in place of Cu, 3.2 Å from the plane", "such_places_per_nm2": 4.17, "r²SCAN": {"site_without_the_guest": {"neighbours": "12 Cu at a mean 2.54 Å", "Voronoi_volume_A3": 11.6}, "guest_to_neighbours_A": {"Cu": [2.58, 2.58, 2.58, 2.58, 2.59, 2.61, 2.63, 2.64, 2.65, 2.66, 2.67, 2.68]}, "guest_Voronoi_volume_A3": 12.7, "largest_move_of_the_host_A": 0.24, "guest_Bader_charge_e": 1.11, "segregation_energy_eV": -0.24}}, {"form": "in place of Cu, 3.2 Å from the plane (the tightest site)", "such_places_per_nm2": 4.17, "r²SCAN": {"site_without_the_guest": {"neighbours": "12 Cu at a mean 2.53 Å", "Voronoi_volume_A3": 11.4}, "guest_to_neighbours_A": {"Cu": [2.57, 2.58, 2.58, 2.59, 2.59, 2.59, 2.6, 2.6, 2.61, 2.61, 2.61, 2.63]}, "guest_Voronoi_volume_A3": 12.4, "largest_move_of_the_host_A": 0.14, "guest_Bader_charge_e": 1.08, "segregation_energy_eV": -0.22}}], "lowest_form": {"segregation_energy_eV": {"r²SCAN": -1.22, "PBEsol": -1.18, "RPBE": -1.14}, "agreement": "The methods agree on the sign. In r²SCAN, PBEsol and RPBE the interface binds the guest. They span 0.08 eV, or 7% of the largest."}, "structure": {"about": "The lowest form at the interface, relaxed in r²SCAN, in Å, from the guest outwards. The interface is normal to z.", "cell": [[8.849, 2.189, 0.0], [-6.32, 6.568, 0.0], [0.0, 0.0, 24.691]], "atoms": "Nb 0.00 0.00 0.00; C 0.11 -0.06 2.53; Cu 2.56 -0.01 -0.25; Cu -1.36 -2.16 -0.27; Cu 1.26 -2.26 -0.21; Cu 1.28 2.29 -0.16; Cu -1.31 2.27 -0.18; Si -0.31 1.70 2.02; Cu -2.66 0.07 -0.22; Si -1.19 -1.33 2.00; Cu 1.20 0.79 -2.30; Cu -0.06 -1.41 -2.31; Cu -1.33 0.78 -2.29; Si 1.84 -0.58 1.98; Cu 2.45 -1.41 -2.32; Cu -0.08 2.96 -2.30; Cu -2.59 -1.39 -2.34; Si -3.24 0.91 1.98; C -1.99 2.13 2.67; C -2.84 -0.80 2.65; C 0.99 2.87 2.66; C -0.70 -3.00 2.66; Si 2.66 2.36 1.98; C 3.07 0.66 2.65; Si 0.97 -3.48 1.97; C 2.24 -2.27 2.64; Cu 3.79 -2.18 -0.31; Cu -3.82 2.18 -0.21; Cu 1.20 -3.61 -2.32; Cu 3.71 0.79 -2.36; Cu -1.33 -3.59 -2.35; Cu 2.44 2.99 -2.32; Si 0.13 -0.07 4.50; Cu -2.60 2.95 -2.33; Cu 1.15 -0.65 -4.38; Cu -3.89 0.77 -2.33; Cu -0.11 1.52 -4.38; Cu -1.36 -0.65 -4.39; Cu 5.00 0.05 -0.34; Si 4.75 0.17 1.98; Cu -5.16 0.03 -0.25; Si 3.93 -2.75 1.98; Cu -0.10 -2.85 -4.40; Cu 2.41 1.54 -4.40; Cu -2.64 1.52 -4.39; C -1.55 0.41 5.14; Si -1.97 2.12 4.55; Si -2.82 -0.81 4.54; C 1.40 1.13 5.14; Si 0.98 2.85 4.55; C 0.56 -1.77 5.14; Si -0.71 -3.00 4.54; Si 3.09 0.65 4.53; Si 2.25 -2.27 4.53; Cu 4.99 -1.41 -2.37; Cu 2.42 -2.85 -4.38; C -4.92 1.39 2.65; Cu 3.68 -0.66 -4.40; Cu 1.14 3.72 -4.38; Cu -2.63 -2.84 -4.40; Cu -1.37 3.71 -4.39; Cu -3.90 -0.66 -4.39; C 5.19 -1.53 2.64; C -0.70 3.33 5.17; C -2.39 -2.51 5.16; C 3.51 -1.05 5.16; Cu -0.15 0.09 -6.46; Cu 6.31 -2.13 -0.30; Cu -6.35 2.27 -0.22; Si -4.92 1.38 4.54; C -3.66 2.60 5.18; C -4.50 -0.32 5.17; Cu 2.38 0.09 -6.45; Cu 1.12 -2.10 -6.45; Cu -1.40 -2.09 -6.46; Cu 1.11 2.29 -6.45; Cu -5.17 1.53 -4.38; Cu -1.42 2.28 -6.45; Cu -2.68 0.09 -6.45; Si 5.20 -1.54 4.53; Si -1.53 0.40 7.05; Si 1.41 1.13 7.05; Si 0.57 -1.78 7.06; Si 6.89 -2.01 1.98; Cu 3.65 -2.10 -6.45; Si -0.70 3.33 7.06; C -0.27 1.62 7.67; Si -2.38 -2.52 7.05; C -1.12 -1.30 7.68; Cu -3.95 2.28 -6.45; C 1.84 -0.57 7.68; Si 3.52 -1.06 7.05; Cu 4.91 0.09 -6.45; Cu -5.21 0.10 -6.45; Si -3.65 2.59 7.07; Si -4.49 -0.33 7.05; C -3.22 0.88 7.68; C 2.68 2.35 7.68; C 0.99 -3.48 7.70; C -6.60 1.87 5.18; Cu 1.08 0.84 -8.50; Cu -0.18 -1.35 -8.52; Cu -1.45 0.84 -8.50; Cu 2.35 -1.35 -8.52; Cu -0.19 3.04 -8.50; Cu -2.71 -1.35 -8.51; C 4.78 0.16 7.67; C 3.94 -2.76 7.68; Cu 6.17 -2.09 -6.45; Cu 3.60 0.84 -8.51; Cu 1.07 -3.54 -8.53; Cu -1.45 -3.52 -8.51; Cu 2.34 3.04 -8.51; Cu -6.47 2.28 -6.45; Cu -2.72 3.02 -8.51; Cu -3.99 0.84 -8.52; Si -0.26 1.61 9.59; Si -1.10 -1.31 9.58; Si 1.85 -0.57 9.59; Si -6.60 1.87 7.07; Cu 4.87 -1.35 -8.51; Si -3.21 0.87 9.59; C 0.17 -0.09 10.15; Si 2.68 2.35 9.58; Si 1.00 -3.50 9.61; C 6.89 -2.02 7.69; C -1.95 2.09 10.15; C 1.00 2.84 10.15; C -2.79 -0.84 10.20; Cu 1.07 -0.60 -10.57; C -0.69 -3.01 10.22; Cu -0.23 1.59 -10.55; Cu -1.47 -0.60 -10.57; C 3.12 0.65 10.20; Si 4.79 0.15 9.56; C 2.26 -2.27 10.22; Si 3.95 -2.77 9.58; Cu 2.29 1.61 -10.57; Cu -0.21 -2.77 -10.60; Cu -2.77 1.57 -10.57; Cu 3.58 -0.61 -10.58; Cu 2.31 -2.81 -10.59; Cu -2.75 -2.77 -10.57; Cu 1.02 3.81 -10.56; Cu -4.03 -0.60 -10.57; C -4.89 1.37 10.22; C 5.20 -1.54 10.20; Cu 4.82 -2.81 -10.56; Cu -5.31 1.60 -10.60; Si 6.89 -2.03 9.59; Cu -0.17 0.14 12.11; Cu 1.07 -2.02 12.01; Cu -1.48 -2.07 12.03; Cu 2.34 0.25 12.08; Cu 0.97 2.43 12.11; Cu -2.75 0.04 12.08; Cu -1.58 2.27 12.11; Cu 3.48 -2.06 12.03; Cu -4.08 2.27 12.01; Cu 4.79 0.15 12.03; Cu -5.31 0.20 12.03; Cu 5.94 -2.02 12.08; Cu -6.63 2.40 12.01"}, "run_times": ["relaxations with the learned potential PET-MAD, which propose the guest's sites, 2 runs (108 to 163 atoms): 145 to 243 s each on 16 vCPUs (AMD EPYC, Intel Xeon).", "r²SCAN relaxation, 9 runs (108 to 163 atoms): 95 to 991 s each on 8 vCPUs (AMD EPYC, Intel Xeon).", "r²SCAN single point, with a search for lower electronic states, in the DFT code, 2 runs (108 atoms): 354 to 705 s each on 16 vCPUs (AMD EPYC, Intel Xeon).", "PBEsol stresses of the perfect crystal, for its lattice, in the DFT code (1 atoms): 4 s on 16 vCPUs (AMD EPYC).", "PBEsol single point, with a search for lower electronic states, in the DFT code, 2 runs (108 atoms): 428 to 818 s each on 8 vCPUs (AMD EPYC, AMD EPYC 9755).", "RPBE stresses of the perfect crystal, for its lattice, in the DFT code (1 atoms): 5 s on 16 vCPUs (AMD EPYC).", "RPBE single point, with a search for lower electronic states, in the DFT code, 2 runs (108 atoms): 426 to 1,018 s each on 8 vCPUs (AMD EPYC, AMD EPYC 9755).", "r²SCAN relaxation, 7 runs (163 atoms): 188 to 493 s each on 16 vCPUs (AMD EPYC, Intel Xeon).", "r²SCAN single point, with a search for lower electronic states, in the DFT code (163 atoms): 42 s on one H200.", "r²SCAN single point, with a search for lower electronic states, in the DFT code, 6 runs (163 atoms): 34 to 45 s each on one H100.", "PBEsol single point, with a search for lower electronic states, in the DFT code (163 atoms): 25 s on one H100.", "PBEsol single point, with a search for lower electronic states, in the DFT code (163 atoms): 23 s on one H200.", "RPBE single point, with a search for lower electronic states, in the DFT code (163 atoms): 34 s on one H100.", "RPBE single point, with a search for lower electronic states, in the DFT code (163 atoms): 25 s on one H200."]}